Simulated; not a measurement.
{"formula": "Ti2CuZn5", "space_group": "I4/mmm", "property": "Bader charges", "method": {"name": "r²SCAN, with Bader's analysis of the density", "program": "our DFT code", "known_error": "In our tests on over 100 crystals, our DFT code's and VASP's mean charges of an element differed by 0.01 e in the median, and by about 0.3 e at most, in perchlorates, where our DFT code's match a calculation with all the electrons."}, "notes": ["Sites are numbered by element in the order of the structure's list, and are given only where an element's atoms differ by 0.05 e or more.", "A Bader charge is not an oxidation state: in a salt it's usually smaller, and in an alloy it also counts how the atoms share the space.", "Our own script averages the atoms' charges, and gives any maximum of the density on a bond between two like atoms of a non-metal or metalloid to those atoms.", "Electrons between the atoms, as in an electride, count as an atom's unless the density has a maximum there.", "The remaining notes are on the crystal's structure and ground state.", "r²SCAN can give a metal moments that are too large, or that the real one lacks, and can choose the wrong order."], "caution": "The crystal's structure or ground state is in some doubt; see the notes after the results.", "structure": {"cell": {"a": 3.975, "c": 14.394}, "sites": [["Ti", "4e", 0, 0, 0.2489], ["Cu", "2a", 0, 0, 0], ["Zn", "2b", 0, 0, 0.5], ["Zn", "8g", 0, 0.5, 0.1151]], "relaxed_in": "r²SCAN", "starting_structure": "a calculated one from the Alexandria database"}, "values": {"mean_charges_e": {"Ti": 1.01, "Cu": -0.23, "Zn": -0.36}, "charges_of_unlike_sites_e": {"Zn1": 0.02, "Zn2": -0.46}, "mean_basin_volumes_Å3": {"Ti": 12.1, "Cu": 13.4, "Zn": 15.2}}, "ground_state": {"method": "r²SCAN", "program": "our DFT code", "energy_above_hull_meV_per_atom": 51, "magnetic_order": "ferromagnetic", "kind_of_order_is_decided_in_this_method": false}, "notes_on_the_results": {"notes": ["The remaining notes are on the crystal's structure and ground state.", "The magnetic order is undecided, since the lowest states are too close to rank with confidence."]}, "run_times": {"this_property": ["Our DFT code, r²SCAN single point with Bader charges (8 atoms, 1,152 k-points, spin-polarised): 35 s on 16 vCPUs (AMD EPYC)."]}}